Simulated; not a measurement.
{"formula": "Pd7Cu3", "space_group": "C2/m", "property": "orbital make-up of the electronic states", "method": {"name": "r²SCAN, with Löwdin's projections of the states", "program": "our DFT code", "known_error": "In our tests on 61 crystals, our DFT code and VASP agreed within 0.05 eV on a centre and 1 point on a share nine times in ten, but another choice of orbitals often changes a share by 10 to 60% of itself, and typically moves a centre by 0.1 eV, or by 0.3 for an early metal's d and 0.7 for a metal's p."}, "notes": ["Our DFT code projects the states on free atoms' orbitals, made orthogonal by Löwdin's method, and our own script averages over energy, so counts and shares are approximate.", "A shell's centre is the mean energy of the middle 80% of its filled states, over all its element's atoms, and its marks are the means around their 10% and 90% points. Its count includes its share of the bonds, so a formally empty shell has one too.", "Energies are from the Fermi level, and states are counted down to −12 eV. A shell may have gaps between its marks, so its centre is a mean and needn't be a level. Weight in a distant band can pull a mark far out, and the centre too.", "Densities of states are of both spins, and are converged to about 5%, except beside narrow peaks and in dips. Those at the Fermi level are averaged over about 0.1 eV, so beside a steep edge they take in its tail.", "The rest of the states lies in shells that aren't named, such as most elements' outer s, or in no orbital, as between the atoms. Most metals' empty p shells aren't projected on, so their neighbours' counts and shares take in part of that weight."], "values": {"filled_shells": {"Pd 4d": {"electrons_per_atom": 9.3, "centre_eV": -2.64, "lower_mark_eV": -4.7, "upper_mark_eV": -0.6}, "Cu 3d": {"electrons_per_atom": 9.8, "centre_eV": -2.06, "lower_mark_eV": -3.7, "upper_mark_eV": -0.8}}, "states_at_the_fermi_level_per_eV_per_atom": 0.99, "mean_states_per_eV_per_atom_in_ranges_from_the_fermi_level": {"−1.5 to 0 eV": 1.88, "−0.3 to 0 eV": 1.17, "0 to 0.3 eV": 0.71, "0 to 1.5 eV": 0.36}, "shares_at_the_fermi_level_percent": {"Pd 4d": 83, "Cu 3d": 8, "the rest": 10}, "states_at_the_fermi_level_per_eV_per_atom_of_its_element": {"Pd 4d": 1.17, "Cu 3d": 0.25}}, "structure": {"cell": {"a": 13.875, "b": 3.81, "c": 5.402, "beta": 101.85}, "sites": [["Pd", "2a", 0, 0, 0], ["Pd", "4i", 0.2013, 0, 0.6082], ["Pd", "4i", 0.3962, 0, 0.1937], ["Pd", "4i", 0.4013, 0, 0.6959], ["Cu", "2c", 0, 0, 0.5], ["Cu", "4i", 0.2003, 0, 0.1005]], "relaxed_in": "r²SCAN", "starting_structure": "a calculated one from the Alexandria database"}, "ground_state": {"method": "r²SCAN", "program": "our DFT code", "energy_above_hull_meV_per_atom": 9, "magnetic_order": "none"}, "notes_on_the_results": {"notes": ["Within 1.5 eV of the Fermi level the density of states, per eV and atom and averaged over about 0.1 eV, is highest (2.65) at −0.70 eV. Within 1.5 eV of the Fermi level it is lowest (0.25) at +1.25 eV."]}, "run_times": {"this_property": ["Our DFT code, r²SCAN single point with density of states (10 atoms, 700 k-points, 4,212-point k-mesh for the density of states): 72 s on 16 vCPUs (AMD EPYC)."]}}